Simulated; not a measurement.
{"property": "hyperfine couplings of a paramagnetic defect, as ESR and ENDOR would see them", "host": "β-Ga₂O₃", "formula": "Ga2O3", "defect": "In on a site of Ga next to a vacancy of Ga", "symbol": "In_Ga–v_Ga", "charge": -1, "spin_S": "1", "lies_on": "site 1 of Ga's 2 kinds (4 O at a mean 1.84 Å in the crystal) and site 2 of Ga's 2 kinds (6 O at a mean 2.00 Å in the crystal)", "method": "Every coupling is calculated by DFT, and not measured, in the plane-wave PAW program VASP 6.6.1 (a patched build), with the tensors as in Szász, Hornos, Marsman and Gali (Phys. Rev. B 88, 075202). Each is under its method's name: the screened hybrid HSE06; DD-PBE0, an unscreened hybrid with a share of 1/ε∞ = 0.265 of exact exchange (with ε∞ from r²SCAN in our DFT code); the meta-GGA r²SCAN; or the GGA PBEsol. With less exact exchange a trapped carrier tends to spread further. The cell has 170 sites, on r²SCAN's lattice from our DFT code, with the Γ point alone, a cutoff of 405 eV and the PAW files Ga_d_GW, In_d and O. The starting structure and the spin came from an earlier search over sites, shapes and spins, in r²SCAN and HSE06 in our DFT code. HSE06 relaxed it at that spin, aiming at forces under 0.05 eV/Å. Each method was then made self-consistent at that one structure and spin, from HSE06's orbitals. The contact term includes VASP's perturbative term for the core's polarisation at O, which VASP finds with a GGA's potential in every method. It leaves out the frozen core's polarisation at Ga and In. No zero-field splitting is given, since this method can't give one for spins on heavier atoms or on separate anions. The calculation is scalar-relativistic, with no spin–orbit coupling, and so has no g shift and no orbital term. It has no vibrations either. Nuclear spins, moments and abundances are from EasySpin's table, after Stone (IAEA INDC(NDS)-0658 and 0650).", "lab_check": "For nuclei other than transition-metal guests' own, the method passed its check against 73 measured couplings of 45 centres: HSE06's median error in a coupling's size was 7%, with 65 within 30%. DD-PBE0's was 7%, r²SCAN's 10% and PBEsol's 19%. HSE06's median error in 16 measured quadrupole couplings' sizes was 8%, and 58 of 71 centres had the point group of their source's model. Signs weren't checked, and many of the measured values were read from abstracts or from others' tables. Another 8 measured centres have no finished calculation.", "known_error": "In tests in HSE06 on a few centres, the largest coupling of the atom with the most spin changed by up to 7% in a cell twice as large (5 centres, in SiC, AlN, Si₃N₄ and HfO₂), by up to 3% with a higher cutoff and finer grids (9 centres), and by under 1% when relaxed further (10). In the first two of those tests, weaker couplings changed by up to 11% and 6%. All of those were at the Γ point. For five more centres in smaller cells of InGaZnO₄, In₂O₃ and ZnO, three of them at a mean-value point, the higher cutoff and finer grids changed none by over 4%. In narrower gaps the spin reaches further, and the errors are larger: for Se⁺ in Si, in PBEsol, 512 sites on a mesh changed the nearest Si's coupling by about 20%, and a weaker one by over a factor of two. Each PAW file was tested on a few small radicals or free ions, against all-electron X2C in PySCF in the same functional, with the coupling's operator by our own code. Each isotope below has VASP's error in a for the worst test with s-like spin, and for the worst with pure p or d spin, whose a comes from polarisation alone, where there was such a test. Those errors are percentages of the all-electron HSE06 value, and a positive one lies on the side away from zero. With p or d spin, much of r²SCAN's and PBEsol's difference from HSE06 in a is this error in the core's treatment, so b and the atoms' spins compare the functionals more fairly. The field gradients weren't tested in that way. Quadrupole couplings of B, Zn, Ga, Ge and In may be somewhat off. Searching 61 defects again, with three times the random moves, found a lower state at 7 of their 183 stable charges (4%).", "definitions": "Couplings are for H = S·A·I, with the state's whole spin S, and include the sign of the isotope's magnetic moment. The isotropic part a is the contact term. The axial part b is half of the dipolar principal value of largest size, so an axial tensor has a + 2b along its axis and a − b across it. At g = 2, 28.0 MHz splits a line by 1 mT. Vzz is the electric field gradient's principal value of largest size, and η is |Vxx − Vyy|/|Vzz|. In the methods other than HSE06, b and Vzz are from the principal values whose axes lie nearest to HSE06's. An atom's spin is the net spin, in electrons, of all the space that is nearer to it than to any other atom, so a vacancy's is shared among its neighbours. The parts by angular momentum are those within its PAW sphere, which misses much of a diffuse orbital and can take in some of a neighbour's. Places are in Å from the defect's middle. They and the axes are in the Cartesian frame of the primitive cell below. A small v is a vacancy.", "structure_in_HSE06": {"in_words": "One Ga lies between the sites, with 6 O at 1.97 to 2.00 Å. One In lies on a 6-fold site of Ga, with 6 O at 2.08 to 2.23 Å. A 4-fold site of Ga is empty, 1.86 Å from the Ga and 3.15 Å from the In. A 4-fold site of Ga is empty, 1.75 Å from the Ga and 5.27 Å from the In. The two empty sites are 3.61 Å apart. Those two atoms are 4.00 Å apart. A host's atom between the sites, with an empty site beside it, has sometimes just swung aside, with its bonds whole.", "atoms_as_element_x_y_z_spin": ["Ga 0.98 0.00 0.31 0.00", "In -2.86 0.00 -0.83 0.00", "O 0.61 1.43 1.61 0.01", "O 0.61 -1.44 1.61 0.01", "O 1.30 -1.43 -1.03 0.01", "O 1.30 1.43 -1.03 0.01", "O -0.31 0.01 -3.24 0.93", "O 2.18 -0.01 3.78 0.93", "O -0.98 0.00 0.13 0.00", "O 2.97 0.00 0.47 0.00", "O -2.59 -1.68 -2.02 0.00", "O -2.60 1.68 -2.03 0.00", "O -4.96 0.00 -1.15 0.00", "O -3.15 1.62 0.66 0.00", "O -3.15 -1.62 0.67 0.00"]}, "spin_on_all_atoms_by_element": {"HSE06": {"Ga": -0.03, "In": 0.0, "O": 2.03}, "DD-PBE0": {"Ga": -0.03, "In": 0.0, "O": 2.03}, "r²SCAN": {"Ga": -0.04, "In": 0.0, "O": 2.04}, "PBEsol": {"Ga": -0.03, "In": 0.0, "O": 2.03}}, "isotopes": {"⁶⁹Ga": {"I": "3/2", "γ/2π_MHz/T": 10.248, "Q_barn": 0.171, "natural_abundance_percent": 60.108, "tests_on_radicals": {"with s-like spin": {"all_electron_a_in_HSE06_MHz": 1783, "VASP's_error_percent": {"HSE06": -1, "r²SCAN": -3, "PBEsol": 0}}, "with pure p spin": {"all_electron_a_in_HSE06_MHz": -310, "VASP's_error_percent": {"HSE06": 22, "r²SCAN": 31, "PBEsol": 5}}, "VASP's_error_in_b_in_HSE06_percent": -2}}, "¹¹⁵In": {"I": "9/2", "γ/2π_MHz/T": 9.386, "Q_barn": 0.77, "natural_abundance_percent": 95.71, "tests_on_radicals": {"with s-like spin": {"all_electron_a_in_HSE06_MHz": 3007, "VASP's_error_percent": {"HSE06": -3, "r²SCAN": 0, "PBEsol": 1}}, "with pure p spin": {"all_electron_a_in_HSE06_MHz": -489, "VASP's_error_percent": {"HSE06": -3, "r²SCAN": 2, "PBEsol": -2}}, "VASP's_error_in_b_in_HSE06_percent": 0}}, "¹⁷O": {"I": "5/2", "γ/2π_MHz/T": -5.774, "Q_barn": -0.0256, "natural_abundance_percent": 0.038, "tests_on_radicals": {"with s-like spin": {"all_electron_a_in_HSE06_MHz": -275, "VASP's_error_percent": {"HSE06": 3, "r²SCAN": 15, "PBEsol": 6}}, "with pure p spin": {"all_electron_a_in_HSE06_MHz": -58.8, "VASP's_error_percent": {"HSE06": 5, "r²SCAN": 69, "PBEsol": 19}}, "VASP's_error_in_b_in_HSE06_percent": 2}}}, "about_the_shells": "No symmetry was imposed on the runs. The approximate point group has those of the crystal's operations that keep the nearby atoms within 0.07 Å (0.2 Å in a flexible network, if its bonds match), and the main spins and their couplings within 15%, in HSE06 or on a mesh if one was run. Spins and tensors are averaged over it, since the supercell and its k-point often have less symmetry than the defect. Where they split like nuclei by more than that, the group found is too low. A shell is the nuclei of one element that lie about as far from the defect's middle and whose principal values match within about 5% of the largest, by symmetry or by chance. Its values are their mean, and its place, neighbours and axis are those of one of them. Only the defect's own atoms, those with the most spin and the most strongly coupled are given, and none that lies nearly as close to the defect's image in the next cell. The values are for one frozen structure, whose spin can be gathered on fewer atoms than ESR finds. A real centre that hops or tunnels between like distortions shows their average, and one on another of the host's sites may differ.", "approximate_point_group": "Cs", "shells": [{"nucleus": "⁶⁹Ga", "count": 1, "role": "the defect's own", "place_Å": "0.98 0.00 0.31", "from_the_nearest_atom_with_the_most_spin_Å": 3.78, "neighbours": "6 O at 1.97 to 2.00 Å", "spin_on_each_atom": {"HSE06": -0.001, "DD-PBE0": -0.001, "r²SCAN": -0.001, "PBEsol": -0.002}, "isotropic_a_MHz": {"HSE06": -1.75, "DD-PBE0": -1.63, "r²SCAN": -4.44, "PBEsol": -10.7}, "axial_b_MHz": {"HSE06": 0.37, "DD-PBE0": 0.38, "r²SCAN": 0.37, "PBEsol": 0.34}, "principal_values_in_HSE06_MHz": [-2.15, -2.1, -1.01], "axis_of_b_in_HSE06": "0.32 0.00 0.95", "quadrupole_coupling_eQVzz/h_MHz": {"HSE06": 11.0, "DD-PBE0": 11.0, "r²SCAN": 10.5, "PBEsol": 10.4}, "η_in_HSE06": 0.52}, {"nucleus": "¹¹⁵In", "count": 1, "role": "the defect's own", "place_Å": "-2.86 0.00 -0.83", "from_the_nearest_atom_with_the_most_spin_Å": 3.51, "neighbours": "6 O at 2.08 to 2.23 Å", "spin_on_each_atom": {"HSE06": 0.0, "DD-PBE0": 0.0, "r²SCAN": 0.0, "PBEsol": 0.0}, "isotropic_a_MHz": {"HSE06": -0.21, "DD-PBE0": -0.18, "r²SCAN": -0.57, "PBEsol": -1.81}, "axial_b_MHz": {"HSE06": 0.17, "DD-PBE0": 0.17, "r²SCAN": 0.16, "PBEsol": 0.13}, "principal_values_in_HSE06_MHz": [-0.42, -0.33, 0.12], "axis_of_b_in_HSE06": "0.73 0.00 -0.68", "quadrupole_coupling_eQVzz/h_MHz": {"HSE06": 135, "DD-PBE0": 135, "r²SCAN": 128, "PBEsol": 128}, "η_in_HSE06": 0.36}, {"nucleus": "¹⁷O", "count": 1, "role": "the one with the most spin in HSE06", "place_Å": "-0.31 0.01 -3.24", "neighbours": "2 Ga at 1.98 Å", "spin_on_each_atom": {"HSE06": 0.933, "DD-PBE0": 0.937, "r²SCAN": 0.886, "PBEsol": 0.75}, "spin_in_its_sphere_in_HSE06": {"s": 0.013, "p": 0.734}, "isotropic_a_MHz": {"HSE06": -24.0, "DD-PBE0": -24.7, "r²SCAN": -51.3, "PBEsol": -13.3}, "core's_part_of_a_in_HSE06_MHz": 58.0, "axial_b_MHz": {"HSE06": -67.7, "DD-PBE0": -68.0, "r²SCAN": -65.1, "PBEsol": -54.1}, "principal_values_in_HSE06_MHz": [-159, 44.3, 43.2], "axis_of_b_in_HSE06": "0.80 0.00 0.60", "quadrupole_coupling_eQVzz/h_MHz": {"HSE06": -14.6, "DD-PBE0": -14.7, "r²SCAN": -13.7, "PBEsol": -10.5}, "η_in_HSE06": 0.29}, {"nucleus": "¹⁷O", "count": 1, "place_Å": "2.18 -0.01 3.78", "from_the_nearest_atom_with_the_most_spin_Å": 7.45, "neighbours": "2 Ga at 1.97 to 1.98 Å", "spin_on_each_atom": {"HSE06": 0.928, "DD-PBE0": 0.933, "r²SCAN": 0.881, "PBEsol": 0.749}, "spin_in_its_sphere_in_HSE06": {"s": 0.013, "p": 0.732}, "isotropic_a_MHz": {"HSE06": -24.0, "DD-PBE0": -24.7, "r²SCAN": -51.1, "PBEsol": -13.5}, "core's_part_of_a_in_HSE06_MHz": 57.9, "axial_b_MHz": {"HSE06": -67.6, "DD-PBE0": -67.9, "r²SCAN": -64.9, "PBEsol": -54.1}, "principal_values_in_HSE06_MHz": [-159, 44.2, 43.0], "axis_of_b_in_HSE06": "0.80 0.00 0.60", "quadrupole_coupling_eQVzz/h_MHz": {"HSE06": -14.6, "DD-PBE0": -14.7, "r²SCAN": -13.7, "PBEsol": -10.6}, "η_in_HSE06": 0.31}, {"nucleus": "⁶⁹Ga", "count": 2, "place_Å": "1.73 1.55 4.89", "from_the_nearest_atom_with_the_most_spin_Å": 8.52, "neighbours": "6 O at 1.92 to 2.10 Å", "spin_on_each_atom": {"HSE06": -0.006, "DD-PBE0": -0.006, "r²SCAN": -0.007, "PBEsol": -0.005}, "spin_in_its_sphere_in_HSE06": {"s": -0.005, "p": -0.007, "d": 0.002}, "isotropic_a_MHz": {"HSE06": -43.9, "DD-PBE0": -43.5, "r²SCAN": -46.5, "PBEsol": -47.2}, "axial_b_MHz": {"HSE06": -0.21, "DD-PBE0": -0.22, "r²SCAN": -0.23, "PBEsol": 0.08}, "principal_values_in_HSE06_MHz": [-44.3, -43.8, -43.5], "quadrupole_coupling_eQVzz/h_MHz": {"HSE06": 12.4, "DD-PBE0": 12.5, "r²SCAN": 11.8, "PBEsol": 11.6}, "η_in_HSE06": 0.17}, {"nucleus": "⁶⁹Ga", "count": 2, "place_Å": "0.16 -1.55 -4.37", "from_the_nearest_atom_with_the_most_spin_Å": 1.98, "neighbours": "6 O at 1.91 to 2.09 Å", "spin_on_each_atom": {"HSE06": -0.006, "DD-PBE0": -0.006, "r²SCAN": -0.007, "PBEsol": -0.005}, "spin_in_its_sphere_in_HSE06": {"s": -0.005, "p": -0.007, "d": 0.002}, "isotropic_a_MHz": {"HSE06": -42.4, "DD-PBE0": -42.0, "r²SCAN": -44.9, "PBEsol": -45.9}, "axial_b_MHz": {"HSE06": -0.22, "DD-PBE0": -0.23, "r²SCAN": -0.25, "PBEsol": -0.2}, "principal_values_in_HSE06_MHz": [-42.8, -42.3, -42.0], "axis_of_b_in_HSE06": "0.17 0.85 0.50", "quadrupole_coupling_eQVzz/h_MHz": {"HSE06": 12.3, "DD-PBE0": 12.4, "r²SCAN": 11.5, "PBEsol": 10.9}, "η_in_HSE06": 0.18}, {"nucleus": "¹⁷O", "count": 2, "place_Å": "3.64 1.51 5.52", "from_the_nearest_atom_with_the_most_spin_Å": 9.73, "neighbours": "4 Ga at 1.87 to 2.10 Å", "spin_on_each_atom": {"HSE06": 0.025, "DD-PBE0": 0.024, "r²SCAN": 0.032, "PBEsol": 0.043}, "spin_in_its_sphere_in_HSE06": {"s": 0.001, "p": 0.023}, "isotropic_a_MHz": {"HSE06": -2.29, "DD-PBE0": -2.37, "r²SCAN": -2.78, "PBEsol": -1.13}, "core's_part_of_a_in_HSE06_MHz": 1.91, "axial_b_MHz": {"HSE06": -2.46, "DD-PBE0": -2.39, "r²SCAN": -3.02, "PBEsol": -3.68}, "principal_values_in_HSE06_MHz": [-7.2, 0.17, 0.16], "axis_of_b_in_HSE06": "0.50 0.54 0.68", "quadrupole_coupling_eQVzz/h_MHz": {"HSE06": -2.28, "DD-PBE0": -2.28, "r²SCAN": -2.15, "PBEsol": -2.15}, "η_in_HSE06": 0.42}, {"nucleus": "¹⁷O", "count": 2, "place_Å": "-1.75 -1.51 -5.01", "from_the_nearest_atom_with_the_most_spin_Å": 2.74, "neighbours": "4 Ga at 1.87 to 2.09 Å", "spin_on_each_atom": {"HSE06": 0.024, "DD-PBE0": 0.023, "r²SCAN": 0.031, "PBEsol": 0.041}, "spin_in_its_sphere_in_HSE06": {"s": 0.001, "p": 0.021}, "isotropic_a_MHz": {"HSE06": -2.25, "DD-PBE0": -2.33, "r²SCAN": -2.71, "PBEsol": -1.09}, "core's_part_of_a_in_HSE06_MHz": 1.82, "axial_b_MHz": {"HSE06": -2.35, "DD-PBE0": -2.29, "r²SCAN": -2.91, "PBEsol": -3.55}, "principal_values_in_HSE06_MHz": [-6.95, 0.1, 0.09], "axis_of_b_in_HSE06": "0.49 0.54 0.69", "quadrupole_coupling_eQVzz/h_MHz": {"HSE06": -2.16, "DD-PBE0": -2.16, "r²SCAN": -2.03, "PBEsol": -2.04}, "η_in_HSE06": 0.44}], "agreement_between_methods": {"about": "Each is against HSE06. The overlap is 1 − Σ|s − s′|/Σ(|s| + |s′|) over all atoms, and is 1 where their spins are the same. The counts and the mean are over the shells above that have a principal value of 5 MHz or more in HSE06, and the mean is of the changes' sizes, in the principal value whose axis lies nearest to that of HSE06's largest. DD-PBE0 has nearly HSE06's share of exact exchange in this host, so their agreement is little test.", "DD-PBE0": {"overlap_of_the_atoms'_spins": 1.0, "shells_with_the_same_sign_of_a": "6 of 6", "same_strongest_shell": true, "mean_change_in_the_largest_principal_value_percent": 1}, "r²SCAN": {"overlap_of_the_atoms'_spins": 0.95, "shells_with_the_same_sign_of_a": "6 of 6", "same_strongest_shell": true, "mean_change_in_the_largest_principal_value_percent": 14}, "PBEsol": {"overlap_of_the_atoms'_spins": 0.82, "shells_with_the_same_sign_of_a": "6 of 6", "same_strongest_shell": false, "mean_change_in_the_largest_principal_value_percent": 16}}, "host_crystal": {"space_group": "C2/m", "primitive_cell_Å": ["0.0000 3.0398 0.0000", "-1.3888 0.0000 5.6410", "6.1283 -1.5199 0.0022"], "supercell_matrix": [[-2, -2, -1], [-4, 1, 0], [1, -1, -2]], "nearest_image_Å": 12.6}, "run_times": ["a rough start in PBEsol or PBEsol+U, an HSE06 relaxation, and the couplings in HSE06 and then in the three other methods, in VASP (169 atoms): 5,499 s on 32 vCPUs (Intel Xeon)."]}